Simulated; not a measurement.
{"formula": "FeV2O4", "space_group": "Fd-3m", "property": "relaxed structure and ground state", "method": {"name": "vdW-DF-cx", "program": "VASP 6.6.1", "in_general": "The crystal is relaxed with density functional theory in VASP, a plane-wave PAW code, using vdW-DF-cx, a nonlocal van der Waals functional, with spin. DFT starts from a learned potential's guess (PET-MAD or PET-OMat) where that lies near the starting structure, and from the starting structure too where the guess goes far. A few collinear magnetic orders are tried wherever a moment survives, and the relaxation keeps the starting symmetry unless such an order lowers it. All this is at 0 K, for perfectly ordered crystals, without zero-point energy, spin–orbit coupling or a Hubbard U. VASP gives the energies, forces and stresses, and our own optimiser moves the atoms and the cell, with the stress corrected for the finite cutoff.", "caveats": ["This functional's exchange is a GGA's, which makes a magnetic insulator's gap far too narrow, or closes it. In our test rev-vdW-DF2 gave NiCl₂ 1.0 eV, where HSE06 gave 4.2.", "The ground state's runs didn't search the filling of the open d or f shell, so a state of lower energy, perhaps with a gap, may have been missed."]}, "notes": ["This functional's exchange is a GGA's, which makes a magnetic insulator's gap far too narrow, or closes it. In our test rev-vdW-DF2 gave NiCl₂ 1.0 eV, where HSE06 gave 4.2."], "structure": {"origin_choice": 2, "cell": {"a": 8.323}, "sites": [["Fe", "8a", 0.125, 0.125, 0.125], ["V", "16d", 0.5, 0.5, 0.5], ["O", "32e", 0.2586, 0.2586, 0.2586]], "relaxed_in": "vdW-DF-cx", "starting_structure": "a measured one from the Crystallography Open Database", "before_relaxation": {"space_group": "Fd-3m", "origin_choice": 2, "cell": {"a": 8.453}, "sites": [["Fe", "8a", 0.125, 0.125, 0.125], ["V", "16d", 0.5, 0.5, 0.5], ["O", "32e", 0.261, 0.261, 0.261]]}}, "values": {"volume_Å3_per_atom": 10.3, "density_g_per_cm3": 5.11, "formation_energy_eV_per_atom": -2.014, "band_gap_eV": 0.0, "magnetic_order": "ferrimagnetic", "net_spin_moment_μB_per_formula_unit": 0.0, "largest_atomic_spin_moment_μB": 3.05}, "measured": ["Measured at an unlisted temperature: a = 8.453 Å (Reuter et al., Zeitschrift für anorganische und allgemeine Chemie, 1969; COD 9012329). The relaxed volume is 4.5% smaller. In the measured cell, the relaxed fractional coordinates put every atom within 0.04 Å of its measured place."], "notes_on_the_results": {"notes": ["Relaxed FeV₂O₄: space group Fd-3m, 14 atoms in the primitive cell, 10.30 Å³ per atom, 5.11 g/cm³", "Neighbours: Fe has 4 O at 1.93 Å [FeO₄ tetrahedron]. V has 6 O at 2.01 Å [VO₆ octahedron, angles 86 to 94°]. O has 1 Fe at 1.93 Å and 3 V at 2.01 Å. The shortest V–V distance is 2.94 Å, Fe–V 3.45 Å and Fe–Fe 3.60 Å.", "Formation energy: −2.014 eV per atom, from ferromagnetic bcc Fe (space group Im-3m), bcc V (space group Im-3m) and O₂ molecules.", "Magnetism: ferrimagnetic, with no net moment. Spins are parallel out to 2.94 Å, and opposed in all of the Fe–V pairs at 3.45 Å and in none of the Fe–Fe pairs at 3.60 Å. The moments within atomic spheres, whose radii are about 0.4 of each atom's shortest bond and so grow with it, are Fe 3.05, V −1.45, O 0.07 μB.", "This is the lowest state found from 20 collinear starts. On the structure relaxed from parallel spins, rougher runs with fewer k-points give the states these energies in meV per Fe or V atom, by the share of pairs that are opposed: parallel, 0; half of V–V at 2.95 Å, 3/4 of Fe–V at 3.46 Å and none of Fe–Fe at 3.61 Å, +16.7; 2/3 of V–V at 2.95 Å, half of Fe–V at 3.46 Å and all of Fe–Fe at 3.61 Å, +37. The order that ends lowest has none of V–V at 2.95 Å, all of Fe–V at 3.46 Å and none of Fe–Fe at 3.61 Å opposed. The list leaves out further states, from +47 up.", "Band gap (vdW-DF-cx): none, so it is a metal. The density of states at the Fermi level, averaged over about 0.1 eV, is 0.94 per eV per atom. Its spin polarisation is 97%, in favour of the spin of the negative moments. It is on the verge of being a half-metal, and isn't counted as one: the spin of the positive moments has a gap of 1.46 eV, with the Fermi level within 0.05 eV of its upper edge."]}, "run_times": {"this_calculation": ["VASP, vdW-DF-cx single point, 28 runs (14 atoms): from 62 s (3×3×3 k-mesh, spin-polarised, light settings) to 6.9 min (7×7×7 k-mesh, spin-polarised) on 16 vCPUs, summing to 68 min.", "VASP, vdW-DF-cx single point, 3 runs (28 atoms, 64 k-points, spin-polarised, light settings): 4.5 to 7.1 min each on 32 vCPUs, summing to 18 min.", "The learned potential PET-OMat, finite-difference Hessian to precondition DFT's relaxation, 4 runs (14 atoms): 7 to 9 s each on 4 vCPUs (Intel Xeon), summing to 33 s.", "VASP, vdW-DF-cx relaxation, 4 runs (14 atoms, spin-polarised): from 9.9 min (5×5×5 k-mesh, 6 steps) to 25 min (5×5×5 k-mesh, 7 steps) on 16 vCPUs, summing to 62 min.", "VASP, vdW-DF-cx single point with band energies (14 atoms, 7×7×7 k-mesh, bands at 49 k-points, spin-polarised): 7.5 min on 16 vCPUs (Intel Xeon).", "Together these used 46 vCPU-hours."]}}